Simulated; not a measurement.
{"material": "amorphous Si₈₃B₁₇ oxynitride with 26% N", "nominal_atomic_percent": {"B": 6.31, "N": 16.35, "O": 46.54, "Si": 30.8}, "how_its_cells_were_made": "The learned potential PET-MAD-S 1.6 cooled 6 melts of about 99 atoms (starting temperature 4000 to 4500 K) at 110 to 120 K/ps, with its pressure corrected to DFT's, to 45% of their starting temperature, and then to 300 K in a few ps. VASP, in r²SCAN+rVV10 without spin, then relaxed each glass's atoms and volume at 0 K. Springs kept the hot anions from pairing. So fast a quench leaves more disorder than a real glass has, and the composition may really crystallise or unmix.", "caution": "Some of these results are doubtful; see the notes after them.", "cell": "Number 2 of 6. One cell's values scatter about the glass's.", "atoms_in_the_cell": {"B": 6, "N": 16, "O": 47, "Si": 31}, "structure": {"method": "A learned potential's quench, last relaxed in r²SCAN+rVV10 by our DFT code.", "cubic_cell_side_angstrom": 10.573, "positions_angstrom": {"B": [[7.83, 9.52, 7.77], [0.54, 10.2, 0.09], [10.1, 6.2, 8.22], [0.64, 3.36, 3.8], [10.25, 8.08, 2.52], [1.3, 5.25, 2.18]], "N": [[7.21, 8.56, 3.46], [4.08, 6.51, 7.67], [8.37, 4.53, 1.71], [0.37, 9.15, 2.7], [0.59, 5.23, 0.89], [5.75, 7.44, 5.58], [1.43, 9.77, 7.29], [3.07, 0.44, 9.07], [4.54, 2.93, 8.84], [5.6, 2.18, 6.21], [1.67, 3.14, 9.58], [6.71, 9.93, 6.89], [2.43, 1.9, 6.95], [9.37, 7.06, 2.31], [2.13, 0.03, 4.68], [6.63, 6.68, 1.79]], "O": [[6.01, 3.59, 3.61], [8.08, 8.92, 0.85], [8.47, 3.1, 3.93], [6.81, 6.41, 7.73], [7.26, 5.73, 4.14], [9.08, 10.06, 7.52], [10.03, 7.49, 7.68], [1.0, 3.23, 5.11], [10.27, 1.76, 8.27], [2.82, 5.75, 9.97], [1.76, 7.23, 6.89], [7.18, 5.41, 10.02], [8.14, 1.7, 6.68], [0.65, 5.72, 8.8], [3.74, 10.33, 2.45], [9.52, 3.28, 10.18], [9.24, 6.82, 10.34], [1.79, 9.8, 0.55], [2.42, 6.0, 2.4], [7.02, 3.75, 8.06], [4.79, 9.76, 4.8], [6.42, 0.23, 2.14], [0.78, 4.59, 3.26], [2.3, 4.55, 7.02], [9.09, 5.3, 8.04], [10.28, 9.28, 10.1], [4.72, 6.85, 3.29], [8.61, 1.88, 1.57], [5.32, 4.68, 6.46], [0.28, 0.97, 0.09], [2.52, 8.18, 3.91], [6.81, 0.65, 4.59], [5.11, 4.5, 0.63], [4.63, 1.84, 0.85], [4.17, 9.21, 7.13], [4.69, 9.86, 0.32], [3.08, 8.49, 9.31], [3.06, 5.98, 5.07], [8.86, 0.3, 3.41], [0.18, 2.26, 3.13], [0.23, 8.62, 5.28], [4.42, 1.55, 3.85], [7.82, 8.71, 8.87], [6.89, 2.74, 10.51], [10.54, 0.92, 5.87], [3.59, 3.51, 4.96], [5.07, 6.97, 10.19]], "Si": [[3.77, 6.85, 9.29], [5.02, 2.8, 4.66], [5.28, 3.03, 10.5], [0.15, 2.28, 9.72], [6.25, 7.07, 3.85], [2.93, 2.15, 8.65], [9.5, 1.0, 7.1], [3.72, 0.11, 4.03], [5.57, 3.37, 7.45], [9.5, 5.81, 1.12], [0.59, 8.32, 6.82], [3.18, 9.9, 10.37], [5.99, 5.9, 0.47], [5.42, 9.03, 6.1], [7.33, 10.28, 3.4], [2.94, 9.66, 8.0], [4.95, 0.37, 1.53], [1.43, 4.9, 9.95], [6.8, 0.96, 6.15], [1.25, 9.17, 4.1], [8.28, 3.15, 0.67], [7.57, 5.21, 8.48], [9.18, 1.86, 3.08], [2.78, 6.05, 6.64], [2.35, 3.32, 5.96], [7.5, 4.31, 3.34], [3.18, 6.74, 3.65], [5.54, 6.27, 6.79], [1.52, 0.58, 6.19], [7.78, 7.83, 2.01], [8.89, 8.44, 10.1]]}}, "density": {"method": "The volume that VASP's r²SCAN+rVV10 gave after the learned potential's quench.", "known_error": "It was 4% from the measured density (root mean square) in 45 oxide glasses and dense films.", "g_per_cm3": 2.69}, "thermal_conductivity": {"method": "Calculated by the harmonic theory of Allen and Feldman, in r²SCAN+rVV10 without spin, by our plane-wave PAW DFT code. That relaxed the cell's atoms again at its volume, to 0.003 eV/Å, and found its force constants by perturbation theory, at 500 eV and Γ. They were interpolated to 4×4×4 wavevectors, with the long-ranged forces of the Born charges. A mode's diffusivity sums its couplings to the others by the heat flux, and we gave that sum's delta function a Gaussian's standard deviation of 1.7 meV, which is four spacings of the lower half of the modes. The modes have Bose–Einstein statistics, and the structure is frozen at every temperature. Anharmonicity, the long free paths of sound waves, any electrons' heat and a film's interfaces are left out.", "known_error": "It usually reads low, and it failed its check on films. For about 55 bulk oxide glasses at room temperature, it gave a median 0.8 of the measured value, and 0.65 to 1.1 for eight in ten. About a quarter of those were measured as diffusivities, which we multiplied by our own heat capacities. For 19 oxide and nitride films the median was 0.8 too, but that range was 0.5 to 1.6, and it predicted the changes between one laboratory's films no better than assuming none. In–Zn and In–Ga–Zn oxides read 0.45 to 0.75, and no oxide of Hf or Zr could be checked. Other temperatures are nearly unchecked, and the cold values can be much lower still, as Si₃N₄'s was at 100 K.", "at_300_k_w_per_m_k": 1.05, "along_x_y_and_z_at_300_k_w_per_m_k": [1.08, 1.11, 0.974], "by_temperature_w_per_m_k": {"100 K": 0.439, "150 K": 0.662, "200 K": 0.83, "250 K": 0.956, "300 K": 1.05, "400 K": 1.19, "500 K": 1.27, "600 K": 1.33}}, "dielectric_response": {"method": "Perturbation theory in r²SCAN+rVV10 by our DFT code, on a shifted 2×2×2 mesh, with the ions' part from the harmonic modes at Γ. One soft mode can dominate that part in a cell.", "known_error": "These weren't themselves checked against measurements. In 356 oxide cells both constants were a median 2% above those of a method in VASP, whose static constant erred by about 25% against measured oxides. That one was 1.6 to 1.8 times too high for five of nine films with much La or Zr, and only 0.4 to 0.6 of the four highest measured constants, those of Nb₂O₅, SrTa₂O₆, LaLuO₃ and a bismuth borate.", "electronic_dielectric_constant": 2.81, "static_dielectric_constant": 5.96, "mean_born_charges_e": {"B": 2.26, "N": -2.11, "O": -1.77, "Si": 3.33}}, "notes_on_the_results": {"caution": ["In this cell, as last relaxed in r²SCAN+rVV10 by our DFT code, boron has only two neighbours within 2 Å at 1 of 6 sites. The learned potential's fast quench often leaves such atoms, which a real glass needn't have. In r²SCAN+rVV10, cells with them typically have a harmonic mode at 1,800 to 2,100 cm⁻¹, which cells without them lack."]}, "run_times": ["r²SCAN+rVV10 relaxation, perturbation theory with a field and Allen–Feldman sums in our DFT code (100 atoms): 390 s on 16 vCPUs (AMD EPYC)."]}